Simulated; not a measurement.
{"formula": "FeCo2Ir", "space_group": "P4/mmm", "property": "plasma frequency and Fermi velocity", "method": {"name": "r²SCAN", "program": "The DFT code and BoltzTraP2 26.3.1", "known_error": "In our tests on 28 metals, its plasma frequencies missed the measured ones by 13% in the median and were mostly too high, most of all in the magnets Fe and FeSn, at 1.7 and 2.6 times the measured."}, "notes": ["BoltzTraP2 interpolated the bands from 612 irreducible k-points. The sums over the Fermi surface are at 300 K, without spin–orbit coupling. The plasma frequency is Drude's, unscreened. All electrons are taken to have one mean free path λ, which isn't calculated. Correlations that make electrons heavier are left out.", "These are the figures of the magnetic order that is given, and can change much with that order.", "The remaining notes are on the crystal's structure and ground state.", "r²SCAN puts the magnetic metals Cr, Fe and Co too low in energy beside many of their compounds, so one that has been made can seem unstable, most of all where that element is among its competing phases.", "The magnetic orders were compared without spin–orbit coupling, which is strong on Ir, and can change which is lowest.", "r²SCAN can give a metal moments that are too large, or that the real one lacks, and can choose the wrong order."], "caution": "The crystal's structure or ground state is in some doubt; see the notes after the results.", "values": {"plasma_frequency_eV": 6.29, "rms_fermi_velocity_1e5_m_per_s": 5.34, "resistivity_times_mean_free_path_1e-16_ohm_m2": 7.72, "lowest_plasma_frequency_eV": 5.96, "highest_plasma_frequency_eV": 6.45, "resistivity_times_mean_free_path_along_best_axis_1e-16_ohm_m2": 7.71, "resistivity_times_mean_free_path_along_worst_axis_1e-16_ohm_m2": 7.73, "spin_polarisation_of_current_percent": 19}, "structure": {"cell": {"a": 4.12, "c": 2.918}, "sites": [["Fe", "1a", 0, 0, 0], ["Co", "2e", 0, 0.5, 0.5], ["Ir", "1c", 0.5, 0.5, 0]], "relaxed_in": "r²SCAN", "starting_structure": "a calculated one from the Alexandria database"}, "ground_state": {"method": "r²SCAN", "program": "dft", "energy_above_hull_meV_per_atom": 40, "magnetic_order": "ferromagnetic"}, "notes_on_the_results": {"notes": ["The plasma frequency is 6.45 eV in the ab plane and 5.96 along c, with a root mean square of 6.29.", "The resistivity times λ is 7.73 × 10⁻¹⁶ Ω m² in the ab plane and 7.71 along c, with a harmonic mean of 7.72.", "The mean plasma frequency is 4.85 eV for the majority spin and 4.01 eV for the minority spin, which add in squares. In these sums the two spins have 0.12 and 0.54 states per eV and atom, with root-mean-square velocities of 9.76 and 3.75 × 10⁵ m/s. With one relaxation time, the current's spin polarisation is 19%, in favour of the majority spin.", "The remaining notes are on the crystal's structure and ground state.", "The crystal's relaxation moved far from the starting structure.", "The crystal's relaxation began in space group Cmmm with 4 atoms in the primitive cell, and ended within 0.03 Å of the higher symmetry of space group P4/mmm."]}, "run_times": {"this_property": ["r²SCAN single point with band energies, 3 runs (4 atoms, 4,096 k-points, spin-polarised): from 19 s (bands at 240 k-points) to 22 s (bands at 612 k-points) on 16 vCPUs (Intel Xeon), summing to 62 s.", "BoltzTraP2, band interpolation and Boltzmann transport, 2 runs (4 atoms): 16 s (12 bands, 240 irreducible k-points) and 17 s (11 bands, 612 irreducible k-points) on 4 vCPUs (AMD EPYC).", "Together these used 19 vCPU-minutes."]}}